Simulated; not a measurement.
{"formula": "Zr3NbFe4", "space_group": "P4/mmm", "property": "magnetic moments under pressure", "method": {"name": "r²SCAN, from cells of slightly less and more volume with the shape and atoms relaxed, at 0 K", "program": "dft", "known_error": "In our tests of r²SCAN on three strongly magnetic metals, the net moment's fall with pressure was within 12% of the measured one in two of them, but three times too small in YFe₂, and in 29 crystals whose d ln m/d ln V was 1 or more, another meta-GGA found no magnetic order in half, and typically differed by a factor of two in the rest."}, "notes": ["The remaining notes are on the crystal's structure and ground state.", "r²SCAN puts the magnetic metals Cr, Fe and Co too low in energy beside many of their compounds, so one that has been made can seem unstable, most of all where that element is among its competing phases.", "r²SCAN can give a metal moments that are too large, or that the real one lacks, and can choose the wrong order."], "caution": "The crystal's structure or ground state is in some doubt; see the notes after the results.", "structure": {"cell": {"a": 3.14, "c": 12.765}, "sites": [["Zr", "1a", 0, 0, 0], ["Zr", "2g", 0, 0, 0.2517], ["Nb", "1b", 0, 0, 0.5], ["Fe", "2h", 0.5, 0.5, 0.127], ["Fe", "2h", 0.5, 0.5, 0.3853]], "relaxed_in": "r²SCAN", "starting_structure": "a guess, made by putting other elements into a known structure and scaling its cell"}, "values": {"log_moment_slope_with_log_volume": 2.35, "hydrostatic_bulk_modulus_GPa": 144}, "ground_state": {"method": "r²SCAN", "program": "dft", "energy_above_hull_meV_per_atom": 142, "magnetic_order": "antiferromagnetic", "kind_of_order_is_decided_in_this_method": false}, "notes_on_the_results": {"notes": ["With 2% less and more volume (steps of 0.02 in ln V), and the shape and atoms relaxed, in the same magnetic order, the pressure changes by +3.03 and −2.74 GPa, which is a bulk modulus of 144 GPa. Each 1% of volume changes a by 0.33% and c by 0.34%.", "The integral of the spin density's size, which is 0.95 μB per atom, changes by −4.53% when squeezed and by +4.87% when stretched, so d ln m/d ln V is 2.35.", "The remaining notes are on the crystal's structure and ground state.", "The magnetic order is undecided, since the lowest states are too close to rank with confidence.", "In its magnetic order, a distortion strains the crystal by up to 1.0%, which is averaged out in the structure that is given."]}, "run_times": {"this_property": ["r²SCAN relaxation in a fixed cell, 6 runs (16 atoms, 360 k-points, spin-polarised): from 42 s (1 step) to 2.7 min (3 steps) on 16 vCPUs, summing to 8.8 min."]}}